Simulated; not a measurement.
{"material": "amorphous In₈₉Sn₁₁ oxide", "family": "amorphous oxide semiconductors", "design": {"base": "In", "second": "Sn", "second_percent": 11, "third": null, "third_percent": 0, "fourth": null, "fourth_percent": 0}, "nominal_atomic_percent": {"In": 34.83, "O": 60.86, "Sn": 4.31}, "method": "One cell of this glass, which learned potentials quenched from the melt and DFT then relaxed. One cell's values scatter about the glass's. Springs kept the hot anions from pairing. So fast a quench leaves more disorder than a real glass has, and the composition may really crystallise or unmix. VASP then calculated the cells in r²SCAN+rVV10 at one k-point, without spin. A cell counts as relaxed if no force is over 0.15 eV/Å. A learned potential proposes how the ions follow a strain or a field, and directions in which it slides are pinned. That can leave one cell's modulus a fifth too high. The moduli are Voigt's averages, an upper bound. Neighbours are counted within 1.32 times the cation's usual distance to its three nearest anions, and their means are over the cations. The mean bond length averages each kind of bond's median. The formation energy is from the elements' crystals and molecules, whose runs had their own cutoff and k-meshes, with no correction. The electrons' responses are plain r²SCAN's. The spectrum is of independent electrons on a finer mesh, with the empty bands raised by HSE06's shift. Tauc's line is fitted where α is 30,000 to 200,000 per cm, and no gap is given where it ends well below the cells' lowest transitions. The index is at 633 nm, from ε∞ in a finite field, with that spectrum's dispersion.", "check_against_measurements": {"summary": "Against measurements on dense films and bulk glasses of oxides and oxynitrides, this method's mean error, and its root-mean-square error in a change, were: density 1% low and 5% (45 cases); Young's modulus 18% low and 21% (29 cases); index 1% high and 3% (34 cases); dielectric constant κ 3% low and 37% (76 cases); Tauc gap 13% low and 23% (31 cases, and 1 with no value). Over amorphous materials of all sorts, they were 1% high and 2% for 50 bond lengths, and 1% high and 13% for 53 coordination numbers. No formation energy or thermal conductivity was compared.", "properties": {"density": {"bar": "met", "least_change_taken_as_resolved": "12%"}, "Young's modulus": {"bar": "missed, with an error in a change of 21% (23% among films), against a bar of 11% and 64% for predicting no change", "least_change_taken_as_resolved": "26%"}, "refractive index": {"bar": "missed, with an error in a change of 4.1% among films, against a bar of 3.5% and 19% for predicting no change", "least_change_taken_as_resolved": "7%"}, "dielectric constant κ": {"bar": "missed, with an error in a change of 37% (45% among films), against a bar of 15% and 90% for predicting no change", "least_change_taken_as_resolved": "57%"}, "mean bond length": {"bar": "missed, with an error in a change of 2.7% among films, against a bar of 2% and 22% for predicting no change", "least_change_taken_as_resolved": "4%"}, "mean coordination number": {"bar": "missed, with an error in a change of 13% (15% among films), against a bar of 10% and 69% for predicting no change", "least_change_taken_as_resolved": "17%"}}}, "atoms_in_the_cell": {"In": 34, "O": 59, "Sn": 4}, "density_g_per_cm3": 6.946, "youngs_modulus_gpa": 109.484, "mean_coordination": 5.711, "mean_bond_length_angstrom": 2.154, "formation_energy_ev_per_atom": -1.78, "bulk_modulus_gpa": 95.826, "shear_modulus_gpa": 41.801, "failures": [], "structure_from_the_learned_potential": {"cubic_cell_side_angstrom": 10.853, "positions_angstrom": {"In": [[9.231, 7.673, 7.788], [5.198, 0.962, 8.453], [1.78, 6.921, 7.888], [6.507, 5.437, 6.75], [2.152, 1.396, 10.774], [2.993, 8.468, 5.448], [7.105, 3.556, 9.077], [8.17, 2.554, 5.961], [4.562, 5.504, 9.994], [2.218, 7.247, 0.368], [3.133, 3.87, 1.722], [9.942, 7.404, 1.255], [7.256, 4.942, 1.713], [9.375, 2.055, 0.918], [10.162, 4.706, 3.303], [10.755, 7.568, 4.499], [5.738, 8.476, 7.604], [3.581, 10.639, 2.718], [8.144, 10.804, 8.218], [2.568, 9.945, 8.371], [5.637, 2.91, 4.078], [10.674, 9.796, 10.1], [4.446, 7.175, 2.817], [10.512, 4.794, 10.118], [7.574, 10.0, 1.94], [2.714, 3.821, 8.34], [7.491, 7.336, 4.439], [3.241, 1.212, 5.859], [7.397, 7.103, 10.261], [10.797, 10.392, 6.224], [10.46, 1.963, 8.835], [0.657, 2.138, 3.958], [10.289, 4.761, 6.658], [6.192, 10.524, 5.135]], "O": [[6.3, 10.018, 9.214], [0.391, 2.67, 0.041], [5.855, 7.187, 5.835], [0.586, 6.021, 0.673], [7.375, 9.571, 6.696], [8.771, 5.872, 0.452], [10.218, 9.645, 4.416], [2.965, 6.692, 4.227], [9.08, 6.913, 5.822], [10.623, 6.153, 8.258], [3.129, 3.361, 10.434], [5.363, 10.614, 1.501], [0.8, 8.16, 2.542], [1.189, 10.532, 0.822], [3.558, 2.044, 7.733], [6.344, 6.351, 2.95], [3.566, 1.68, 1.561], [9.988, 9.578, 7.924], [9.323, 8.129, 10.008], [1.936, 2.813, 5.434], [7.552, 1.125, 1.36], [0.49, 5.542, 4.937], [9.53, 9.487, 1.467], [6.464, 5.101, 10.613], [8.975, 3.309, 9.935], [5.759, 3.395, 2.016], [8.822, 3.683, 2.184], [7.165, 9.272, 3.788], [2.628, 5.242, 6.775], [1.512, 8.457, 9.539], [3.906, 4.082, 3.741], [1.172, 0.526, 9.06], [10.245, 1.167, 2.666], [1.772, 0.242, 3.664], [1.047, 8.047, 6.208], [7.065, 1.758, 7.728], [0.551, 3.701, 8.232], [4.763, 10.585, 6.741], [4.538, 1.063, 4.239], [4.287, 9.102, 3.986], [8.325, 4.278, 7.358], [6.833, 4.152, 5.158], [9.272, 6.634, 3.167], [3.717, 5.85, 1.204], [6.688, 8.434, 0.839], [5.789, 2.195, 10.031], [5.096, 7.588, 9.643], [9.283, 0.557, 9.939], [9.929, 3.347, 4.997], [2.015, 10.479, 6.385], [2.592, 5.836, 9.458], [9.682, 1.23, 6.943], [1.312, 3.928, 2.933], [3.534, 8.242, 7.456], [7.304, 6.972, 8.193], [7.134, 1.437, 4.585], [5.336, 4.52, 8.214], [3.808, 10.706, 9.89], [3.635, 8.586, 1.266]], "Sn": [[2.406, 4.806, 4.823], [5.069, 9.276, 10.768], [0.252, 10.164, 2.599], [5.647, 1.697, 1.024]]}}, "structure_relaxed_by_dft": {"cubic_cell_side_angstrom": 10.836, "positions_angstrom": {"In": [[9.202, 7.658, 7.777], [5.198, 0.951, 8.434], [1.77, 6.914, 7.902], [6.478, 5.424, 6.734], [2.161, 1.41, 10.749], [2.994, 8.478, 5.46], [7.088, 3.562, 9.062], [8.159, 2.543, 5.937], [4.514, 5.496, 10.013], [2.167, 7.262, 0.456], [3.134, 3.874, 1.727], [9.891, 7.393, 1.233], [7.24, 4.931, 1.711], [9.366, 2.058, 0.9], [10.175, 4.706, 3.249], [10.764, 7.541, 4.48], [5.724, 8.458, 7.588], [3.568, 10.609, 2.699], [8.135, 10.78, 8.194], [2.562, 9.927, 8.377], [5.626, 2.885, 4.063], [10.654, 9.785, 10.089], [4.458, 7.175, 2.846], [10.52, 4.788, 10.092], [7.569, 10.005, 1.936], [2.739, 3.82, 8.314], [7.5, 7.323, 4.436], [3.23, 1.208, 5.841], [7.356, 7.076, 10.241], [10.783, 10.347, 6.209], [10.447, 1.966, 8.795], [0.645, 2.135, 3.969], [10.259, 4.77, 6.635], [6.175, 10.484, 5.114]], "O": [[6.297, 9.994, 9.203], [0.408, 2.678, 0.039], [5.84, 7.18, 5.805], [0.561, 5.979, 0.726], [7.379, 9.53, 6.674], [8.742, 5.849, 0.433], [10.225, 9.604, 4.388], [2.946, 6.706, 4.23], [9.08, 6.871, 5.816], [10.599, 6.146, 8.256], [3.168, 3.369, 10.417], [5.365, 10.605, 1.505], [0.822, 8.142, 2.481], [1.209, 10.531, 0.822], [3.553, 2.024, 7.719], [6.347, 6.343, 2.952], [3.555, 1.682, 1.568], [9.977, 9.556, 7.917], [9.284, 8.119, 9.989], [1.937, 2.818, 5.434], [7.54, 1.146, 1.346], [0.497, 5.533, 4.917], [9.523, 9.486, 1.447], [6.427, 5.079, 10.599], [8.971, 3.307, 9.901], [5.735, 3.402, 2.011], [8.809, 3.674, 2.173], [7.182, 9.252, 3.776], [2.631, 5.251, 6.767], [1.503, 8.446, 9.562], [3.917, 4.095, 3.747], [1.172, 0.531, 9.044], [10.236, 1.168, 2.654], [1.769, 0.231, 3.678], [1.031, 8.047, 6.212], [7.054, 1.749, 7.696], [0.569, 3.699, 8.194], [4.753, 10.537, 6.73], [4.524, 1.055, 4.227], [4.308, 9.104, 4.003], [8.302, 4.273, 7.344], [6.803, 4.132, 5.151], [9.266, 6.635, 3.155], [3.696, 5.868, 1.24], [6.686, 8.426, 0.842], [5.796, 2.183, 10.006], [5.074, 7.57, 9.645], [9.271, 0.561, 9.916], [9.906, 3.349, 4.971], [2.016, 10.457, 6.381], [2.537, 5.82, 9.483], [9.675, 1.213, 6.905], [1.322, 3.911, 2.924], [3.523, 8.217, 7.467], [7.271, 6.951, 8.169], [7.133, 1.409, 4.557], [5.284, 4.52, 8.202], [3.812, 10.698, 9.882], [3.631, 8.603, 1.291]], "Sn": [[2.412, 4.806, 4.821], [5.063, 9.262, 10.762], [0.261, 10.151, 2.582], [5.629, 1.704, 1.017]]}}, "run_times": ["melt and quench on the learned potential PET-MAD-S 1.6 (with VASP's single points, to correct its pressure), 5 runs (97 to 100 atoms): 2,501 to 3,996 s each on 16 vCPUs (AMD EPYC, Intel Xeon).", "r²SCAN+rVV10 relaxation in VASP, 6 runs (97 to 102 atoms): 542 to 2,214 s each on 16 vCPUs (AMD EPYC).", "r²SCAN response to a field in VASP, 4 runs (97 to 102 atoms): 1,675 to 3,754 s each on 16 vCPUs (AMD EPYC, Intel Xeon).", "r²SCAN+rVV10 force constants in VASP, 4 runs (97 to 102 atoms): 844 to 1,712 s each on 16 vCPUs (AMD EPYC, Intel Xeon).", "r²SCAN+rVV10 elastic constants in VASP, 6 runs (97 to 102 atoms): 1,276 to 2,044 s each on 16 vCPUs (AMD EPYC, Intel Xeon).", "HSE06 levels in VASP, 4 runs (97 to 102 atoms): 200 to 349 s each on 16 vCPUs (AMD EPYC, Intel Xeon).", "r²SCAN optical spectrum in VASP, 4 runs (97 to 102 atoms): 1,275 to 2,119 s each on 16 vCPUs (AMD EPYC).", "melt and quench on the learned potential PET-MAD-S 1.6 (102 atoms): 4,079 s on 16 vCPUs (AMD EPYC)."]}